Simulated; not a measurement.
{"formula": "Eu2O3", "space_group": "C2/m", "property": "magnetic ordering temperature, exchange couplings and magnons", "method": {"name": "r²SCAN+U (U = 5.4 eV on Eu) linear response, with a classical Monte Carlo", "program": "The DFT code and UppASD 6.0.2", "known_error": "Our tests had too few crystals with such spins to give its error."}, "notes": ["These values belong to the calculated collinear order, which may well not be the real one, and another order would have others.", "The spins are turned slightly, with all the electrons free to relax, and the energy is mapped on E = −Σ J e·e over pairs of unit vectors, so a positive J favours parallel spins.", "The response is on a k-mesh of 96 points, with 162 empty bands and a smearing of 0.05 eV.", "The Curie–Weiss temperature is much rougher than an ordering temperature, and can have the wrong sign where couplings compete.", "With the same couplings, quantum spins S would have mean-field and Curie–Weiss temperatures (S + 1)/S times as large as these classical ones.", "The model leaves out the spins' dipolar energy, which matters where they order at a few kelvin.", "With a U the couplings and magnons may still be too strong. Classical spins order too low, which can hide that in the temperature.", "An element's sites are numbered as they come in the structure.", "The remaining notes are on the crystal's structure and ground state.", "A real form can lie above another if it is made at high pressure or temperature. DFT can also misrank two forms, as r²SCAN puts rutile above anatase, and hcp Co above bcc.", "r²SCAN puts Eu's filled 4f levels too high, which narrows the gap of a compound of divalent Eu or closes it, and its volume can be 5% too small. It also binds trivalent Eu too weakly, by about 0.6 eV for each Eu atom beyond its usual error, in our test against measurement.", "Beside the open 4f shell of trivalent Ce, Eu or Yb, the gap in r²SCAN usually opens at the 4f levels, and was 4 to 8 times too narrow in our tests on five oxides.", "r²SCAN can choose the wrong magnetic order, or give one to a crystal that really has none."], "caution": "Some of these results are doubtful; see the notes after them.", "values": {"curie_temperature_K": null}, "structure": {"cell": {"a": 13.88, "b": 3.648, "c": 8.786, "beta": 99.49}, "sites": [["Eu", "4i", 0.1371, 0, 0.4911], ["Eu", "4i", 0.186, 0, 0.1356], ["Eu", "4i", 0.4656, 0, 0.1902], ["O", "2a", 0, 0, 0], ["O", "4i", 0.0256, 0, 0.6571], ["O", "4i", 0.2983, 0, 0.3696], ["O", "4i", 0.3251, 0, 0.0252], ["O", "4i", 0.3704, 0, 0.7107]], "relaxed_in": "r²SCAN", "starting_structure": "a calculated one from the Materials Project"}, "ground_state": {"method": "r²SCAN", "program": "dft", "energy_above_hull_meV_per_atom": 28, "magnetic_order": "ferromagnetic"}, "notes_on_the_results": {"notes": ["None of the figures below is given as a value, since its Eu has the moment of the trivalent ion, whose real orbital moment cancels its spin, so that the real crystal may lack the model's spins on Eu.", "In this calculation it is an insulator. Its spins are Eu1 6.00, Eu2 6.00 and Eu3 6.00 μB, with what they induce around them.", "The chief couplings in meV, each with the first atom's number of such neighbours: Eu1–Eu2 +1.09 (1 at 3.30 Å), −0.16 (2 at 4.18 Å); Eu1–Eu1 +0.35 (2 at 3.61 Å), +0.09 (2 at 3.65 Å); Eu3–Eu3 +0.56 (1 at 3.62 Å), +0.20 (2 at 3.65 Å); Eu2–Eu2 +0.21 (2 at 3.65 Å), −0.31 (2 at 3.68 Å); Eu2–Eu3 +0.24 (2 at 3.66 Å). They are chosen by strength, number and nearness, and the strongest left out is Eu1–Eu1 −0.22 (1 at 3.84 Å).", "All of one atom's couplings add up to: Eu1 +0.87, Eu2 +0.88, Eu3 +1.25 meV. The model fades them out between 7 and 14 Å, and each sum is of the faded ones, though the chief couplings are given whole. Couplings that aren't listed change these sums markedly.", "Cooled in UppASD, the model ends in a spiral with a period of about 11 Å, 0.28 meV per spin below this order. That gain is 36.1% of the cooled state's energy. In that state the Eu2–Eu2 pairs at 3.68 Å that are parallel in this order have a mean cosine of −0.98, and the Eu1–Eu2 pairs at 4.18 Å that are parallel in this order have a mean cosine of +0.30.", "In a classical Monte Carlo (UppASD) the cooled state orders at 2.3 K, against 6.6 K in mean field. That state isn't the collinear order that was calculated. Couplings from small turns may not hold so far from the calculated order, so they suggest only that turning some spins would lower it. The Curie–Weiss temperature is +3.9 K for these classical spins.", "In our tests this response put near neighbours' couplings up to about 4 meV too far in favour of the order that it started from. With couplings as weak as these, that can decide whether the order is stable, and raise its temperature and its magnons' energies and speeds.", "The remaining notes are on the crystal's structure and ground state.", "The crystal lies 28 meV per atom above another structure of this formula, a measured one (COD 2300536) in space group Ia-3.", "Its Eu has a moment of about 6 μB, which marks it as trivalent, or nearly so. The real trivalent ion has no moment in its ground state, since its orbital moment, which is left out here, cancels its spin. r²SCAN also puts its one empty majority-spin 4f level at or just above the Fermi level, which closes any real gap or makes it far too narrow."]}, "run_times": {"this_property": ["r²SCAN+U single point (15 atoms, 81 k-points, spin-polarised, light settings): 26 s on 4 vCPUs (AMD EPYC).", "r²SCAN+U single point with exchange couplings (15 atoms, 96 k-points, spin-polarised): 9.1 min on 16 vCPUs (AMD EPYC).", "UppASD, classical Heisenberg Monte Carlo temperature scan with the model's ground state (6 spins and 914 couplings per cell, supercells of some thousands of spins): 48 s on 16 vCPUs (AMD EPYC).", "Together these used 2.7 vCPU-hours."]}}